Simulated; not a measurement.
{"formula": "Cs3HSe", "space_group": "Pmmn", "property": "spin–orbit splittings at the band edges", "method": {"name": "r²SCAN with spin–orbit coupling", "program": "dft", "known_error": "In our tests on 11 semiconductors with no atom heavier than tellurium, r²SCAN's split-off energies were typically 5% under the measured ones (in Carrier and Wei, arXiv:cond-mat/0403409), while its gaps are usually too narrow, and its spin splittings have had only one test against measurement (Sakano et al., arXiv:1205.3005)."}, "notes": ["The bands, and so the gap, were made self-consistent with spin–orbit coupling, with no atom moved.", "The crystal has an inversion, which with time reversal keeps every level twofold, so no band's spins are split.", "Coordinates of k are in the reciprocal axes of the conventional cell.", "The remaining notes are on the crystal's structure and ground state.", "The gap in r²SCAN+rVV10 is typically 20 to 30% too narrow, by our tests."], "values": {"r²SCAN_gap_without_the_coupling_eV": 2.91, "r²SCAN_gap_with_the_coupling_eV": 2.87, "valence_top_at": "near k = (0.25, 0, 0)", "conduction_bottom_at": "near k = (0, 0, 0.33)", "valence_spin_splitting_meV": 0, "valence_spin_splitting_coefficient_α_eV_Å": 0, "conduction_spin_splitting_meV": 0, "conduction_spin_splitting_coefficient_α_eV_Å": 0}, "structure": {"origin_choice": 2, "cell": {"a": 5.246, "b": 7.739, "c": 9.12}, "sites": [["Cs", "2a", 0.25, 0.25, 0.0723], ["Cs", "4e", 0.25, -0.0003, 0.6557], ["H", "2a", 0.25, 0.25, 0.4069], ["Se", "2b", 0.25, 0.75, 0.1822]], "relaxed_in": "r²SCAN+rVV10", "starting_structure": "a calculated one from the Alexandria database"}, "ground_state": {"method": "r²SCAN+rVV10", "program": "dft", "energy_above_hull_meV_per_atom": 40, "magnetic_order": "none"}, "notes_on_the_results": {"notes": ["Without the coupling, neither edge is a threefold level that lies clear of the other bands, so no split-off energy is given."]}, "run_times": {"this_property": ["r²SCAN single point, 2 runs (10 atoms): 15 s (96 k-points) and 17 s (24 k-points) on 4 vCPUs (Intel Xeon).", "r²SCAN single point with band energies, 3 runs (10 atoms, 24 k-points): from 25 s (bands at 14 k-points) to 43 s (bands at 55 k-points) on 4 vCPUs (Intel Xeon), summing to 99 s.", "r²SCAN+SOC single point with band energies (10 atoms, 24 k-points, with a search for the band edges over many further k-points): 12 s on 16 vCPUs (Intel Xeon).", "Together these used 12 vCPU-minutes."]}}